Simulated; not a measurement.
{"material": "amorphous B₁O₁.₂₉N₀.₁₄ on Si", "family": "amorphous insulators on silicon, germanium and other cubic channels", "design": {"channel": "Si", "host": "B", "guest": null, "share": 0.3, "nitrogen": 0.1}, "what": "one periodic stack of amorphous B₁O₁.₂₉N₀.₁₄ and Si(001), with two interfaces", "formula": "B60N10O91Si88", "method": "A stack is periodic, with two abrupt interfaces on Si(001), and has no native oxide, interlayer, hydrogen or fixed charge. The insulator has just enough extra anions to take the electrons of the faces' cut bonds. The insulator was melted and quenched between the faces by the learned potential PET-MAD, with every mass set to 25 u, under restraints that keep the channel whole, its back bonds free of anions, the anions apart and the film unpolarised. Then r²SCAN relaxed it for up to about eight steps at one k-point, with the channel's inner planes held, and lined up the two sides by the potentials at their atoms. The insulator's edges are medians over 6 cells of the glass alone, which PET-MAD quenched and r²SCAN relaxed. They are from PBE0 with 1/ε∞ of exact exchange, in one snapshot of PET-MAD's zero-point and 300 K vibrations. The channel's edges are HSE06's at r²SCAN's lattice, with the valence edge raised as spin–orbit coupling raises r²SCAN's. The code is our DFT code, but for the channel's lattice and spin–orbit shift and the glass's ε∞, which are VASP's.", "check_against_measurements": {"summary": "This method failed its check, against internal photoemission from one group on 12 channels and photoemission from seven groups on silicon. Between channels, a change in the insulator's conduction edge over the channel's valence edge was 0.68 eV off (root mean square), where 0.5 was allowed and predicting no change gives 0.70. A change of insulator was 0.69 eV off for electrons, against 0.64, and 0.87 for holes, against 0.92. Without silica, both were about twice as far off as predicting no change. Against internal photoemission, the conduction edges of insulators other than silica lay 0.5 eV too low on silicon, on average, and 0.5 eV too high on germanium. Barriers for holes were 0.7 eV too high on average, and Al₂O₃'s and HfO₂'s on silicon 0.9 to 2.3 eV too high. Nine of the alloy channels weren't compared, SiGe among them. The channel's gap, which the barrier for electrons subtracts, is unchecked, as are the density, the permittivity and the bonds.", "properties": {}}, "caveats": ["The potential feels no long-range field, and it sets where the ions near the interface end up, and so the interface's dipole. Melting eight pairs again in r²SCAN moved their mean barriers by up to 0.7 eV, and the standard errors leave that out.", "A stack has a gap if r²SCAN gives it over 0.3 eV at its one k-point. The others are averaged in, and the mean is unsound if they are the majority.", "By our own rule, a cell is partly crystallised if its cations' strongest Bragg peak is over half a perfect crystal's. Glassy ones have 0.15 to 0.4 of it, and some lie between.", "The hybrid's gaps of these glasses can miss those of real films by about 2 eV either way. Silica's is 9.9 eV against a measured 8.9 (Afanas'ev and Stesmans, 2000)."], "this_stack": {"electron_barrier_ev": 2.766, "hole_barrier_ev": 5.439, "r2scan_gap_at_one_k_point_ev": 0.976}, "mean_of_all_stacks": {"electron_barrier_ev": 3.547, "hole_barrier_ev": 4.659, "percent_with_a_gap": 70.0}, "partly_crystallised": false, "strongest_bragg_peak_of_the_cations": 0.124, "mean_atom_of_the_channel_faces": {"bonds_to_insulator_anions": 2.062, "bonds_to_insulator_cations": 0.125, "bonds_along_the_face": 0.0, "share_with_under_four_bonds": 0.0}, "largest_force_left_ev_angstrom": 0.635, "quench_ps": 13.8, "structure_from_learned_potential": {"lattice_angstrom": [[10.88, 0.0, 0.0], [0.0, 10.88, 0.0], [0.0, 0.0, 32.976]], "sites_fractional": [["Si", 0.9636, 0.9678, 0.4166], ["Si", 0.2672, 0.2658, 0.4257], ["Si", 0.9931, 0.4767, 0.4037], ["Si", 0.2738, 0.7627, 0.4136], ["Si", 0.4786, 0.9655, 0.409], ["Si", 0.786, 0.2803, 0.4136], ["Si", 0.4781, 0.4668, 0.4103], ["Si", 0.7689, 0.7473, 0.4099], ["Si", 0.1342, 0.3555, 0.3696], ["Si", 0.3684, 0.1216, 0.3746], ["Si", 0.1233, 0.8731, 0.3758], ["Si", 0.3723, 0.6163, 0.3716], ["Si", 0.6295, 0.3684, 0.3717], ["Si", 0.8754, 0.1223, 0.3742], ["Si", 0.6237, 0.8601, 0.3705], ["Si", 0.875, 0.6149, 0.3666], ["Si", 0.9988, 0.2422, 0.3299], ["Si", 0.2453, 0.9996, 0.3321], ["Si", 0.0022, 0.7504, 0.3306], ["Si", 0.2459, 0.4954, 0.3297], ["Si", 0.4977, 0.243, 0.3318], ["Si", 0.7466, 0.9986, 0.3316], ["Si", 0.4964, 0.7418, 0.3295], ["Si", 0.7438, 0.4958, 0.3284], ["Si", 0.125, 0.125, 0.2887], ["Si", 0.375, 0.375, 0.2887], ["Si", 0.125, 0.625, 0.2887], ["Si", 0.375, 0.875, 0.2887], ["Si", 0.625, 0.125, 0.2887], ["Si", 0.875, 0.375, 0.2887], ["Si", 0.625, 0.625, 0.2887], ["Si", 0.875, 0.875, 0.2887], ["Si", 0.0, 0.0, 0.2474], ["Si", 0.25, 0.25, 0.2474], ["Si", 0.0, 0.5, 0.2474], ["Si", 0.25, 0.75, 0.2474], ["Si", 0.5, 0.0, 0.2474], ["Si", 0.75, 0.25, 0.2474], ["Si", 0.5, 0.5, 0.2474], ["Si", 0.75, 0.75, 0.2474], ["Si", 0.125, 0.375, 0.2062], ["Si", 0.375, 0.125, 0.2062], ["Si", 0.125, 0.875, 0.2062], ["Si", 0.375, 0.625, 0.2062], ["Si", 0.625, 0.375, 0.2062], ["Si", 0.875, 0.125, 0.2062], ["Si", 0.625, 0.875, 0.2062], ["Si", 0.875, 0.625, 0.2062], ["Si", 0.0, 0.25, 0.165], ["Si", 0.25, 0.0, 0.165], ["Si", 0.0, 0.75, 0.165], ["Si", 0.25, 0.5, 0.165], ["Si", 0.5, 0.25, 0.165], ["Si", 0.75, 0.0, 0.165], ["Si", 0.5, 0.75, 0.165], ["Si", 0.75, 0.5, 0.165], ["Si", 0.125, 0.125, 0.1237], ["Si", 0.375, 0.375, 0.1237], ["Si", 0.125, 0.625, 0.1237], ["Si", 0.375, 0.875, 0.1237], ["Si", 0.625, 0.125, 0.1237], ["Si", 0.875, 0.375, 0.1237], ["Si", 0.625, 0.625, 0.1237], ["Si", 0.875, 0.875, 0.1237], ["Si", 0.9994, 0.0011, 0.0813], ["Si", 0.2502, 0.2506, 0.081], ["Si", 0.9999, 0.5009, 0.0825], ["Si", 0.2474, 0.7511, 0.0845], ["Si", 0.4994, 0.0019, 0.0837], ["Si", 0.7481, 0.2532, 0.0814], ["Si", 0.4998, 0.4986, 0.0814], ["Si", 0.7514, 0.7496, 0.0818], ["Si", 0.1283, 0.3819, 0.0402], ["Si", 0.3779, 0.1236, 0.0408], ["Si", 0.1258, 0.8716, 0.0419], ["Si", 0.3677, 0.6254, 0.0438], ["Si", 0.6252, 0.3792, 0.0378], ["Si", 0.8736, 0.1265, 0.04], ["Si", 0.6255, 0.8791, 0.043], ["Si", 0.8756, 0.624, 0.0402], ["Si", 0.9726, 0.2834, 0.0032], ["Si", 0.2708, 0.9741, 0.0023], ["Si", 0.0242, 0.7272, 0.0005], ["Si", 0.2359, 0.525, 0.9973], ["Si", 0.5247, 0.2248, 0.9993], ["Si", 0.7321, 0.0157, 0.9999], ["Si", 0.4752, 0.7712, 0.0068], ["Si", 0.7625, 0.4951, 0.9957], ["O", 0.8818, 0.816, 0.5727], ["O", 0.0329, 0.7342, 0.8394], ["O", 0.1375, 0.0259, 0.5862], ["B", 0.3239, 0.5972, 0.6508], ["O", 0.2266, 0.7038, 0.4571], ["B", 0.6442, 0.2478, 0.4838], ["O", 0.4639, 0.8816, 0.6814], ["O", 0.3864, 0.3579, 0.4266], ["O", 0.3736, 0.8698, 0.9897], ["B", 0.8128, 0.0431, 0.7204], ["B", 0.3683, 0.9465, 0.6962], ["O", 0.6841, 0.344, 0.6867], ["O", 0.6676, 0.276, 0.8456], ["B", 0.0223, 0.3437, 0.622], ["O", 0.9751, 0.0052, 0.465], ["B", 0.6313, 0.4559, 0.6923], ["O", 0.7869, 0.9777, 0.7862], ["N", 0.2523, 0.1714, 0.4711], ["O", 0.2074, 0.0075, 0.5192], ["O", 0.5324, 0.523, 0.4526], ["O", 0.8206, 0.9171, 0.5115], ["O", 0.628, 0.1186, 0.9872], ["O", 0.3513, 0.4837, 0.6659], ["B", 0.2403, 0.0485, 0.7842], ["O", 0.4117, 0.4201, 0.8998], ["O", 0.7283, 0.7801, 0.766], ["O", 0.0908, 0.5276, 0.868], ["O", 0.9558, 0.7953, 0.963], ["B", 0.5583, 0.4726, 0.4892], ["B", 0.0444, 0.9972, 0.7496], ["B", 0.5491, 0.7854, 0.8848], ["O", 0.2062, 0.6123, 0.6343], ["O", 0.8661, 0.856, 0.4202], ["B", 0.1364, 0.6191, 0.4626], ["N", 0.4668, 0.2685, 0.9525], ["B", 0.6904, 0.6591, 0.7659], ["B", 0.1336, 0.706, 0.6229], ["O", 0.0192, 0.6606, 0.6034], ["O", 0.5664, 0.64, 0.7674], ["O", 0.1288, 0.0152, 0.6588], ["O", 0.7936, 0.9438, 0.9617], ["O", 0.1979, 0.3654, 0.7027], ["B", 0.8416, 0.4805, 0.7816], ["O", 0.8969, 0.6017, 0.4909], ["O", 0.3706, 0.0691, 0.7044], ["B", 0.7877, 0.8716, 0.5487], ["B", 0.375, 0.6633, 0.8583], ["O", 0.5296, 0.8518, 0.6169], ["O", 0.2106, 0.1452, 0.8998], ["N", 0.7865, 0.1726, 0.7177], ["O", 0.3263, 0.1354, 0.7974], ["B", 0.377, 0.0283, 0.8148], ["B", 0.2624, 0.0819, 0.9302], ["O", 0.0717, 0.277, 0.6523], ["B", 0.4014, 0.3745, 0.9394], ["B", 0.0529, 0.5719, 0.7707], ["O", 0.6736, 0.8837, 0.5645], ["B", 0.0355, 0.3383, 0.5448], ["B", 0.4438, 0.1721, 0.6983], ["B", 0.7965, 0.8312, 0.6936], ["O", 0.7851, 0.1873, 0.898], ["O", 0.5579, 0.0231, 0.4471], ["N", 0.8679, 0.3877, 0.9799], ["B", 0.9362, 0.5657, 0.6222], ["O", 0.7128, 0.7566, 0.6749], ["O", 0.5751, 0.9073, 0.8924], ["O", 0.8454, 0.8235, 0.9035], ["O", 0.408, 0.0251, 0.4988], ["B", 0.8761, 0.1316, 0.8713], ["O", 0.9466, 0.4242, 0.9086], ["B", 0.0926, 0.3089, 0.692], ["B", 0.8965, 0.7268, 0.5988], ["O", 0.5473, 0.4703, 0.7222], ["B", 0.8241, 0.0534, 0.8188], ["B", 0.7336, 0.6465, 0.6558], ["O", 0.1024, 0.2618, 0.5209], ["O", 0.1348, 0.0703, 0.7635], ["O", 0.3292, 0.613, 0.8243], ["B", 0.1141, 0.0184, 0.5451], ["B", 0.0584, 0.6343, 0.8542], ["O", 0.3751, 0.5373, 0.7578], ["B", 0.1245, 0.963, 0.6199], ["O", 0.7302, 0.6875, 0.4539], ["O", 0.9628, 0.4532, 0.6327], ["O", 0.2562, 0.8812, 0.6997], ["B", 0.9395, 0.361, 0.9439], ["O", 0.9142, 0.7916, 0.6998], ["B", 0.7717, 0.2807, 0.8208], ["B", 0.5828, 0.8128, 0.582], ["O", 0.5387, 0.6974, 0.97], ["N", 0.8573, 0.1805, 0.8229], ["O", 0.7329, 0.2224, 0.4561], ["B", 0.9914, 0.5386, 0.5083], ["B", 0.8656, 0.8573, 0.9423], ["O", 0.2913, 0.9412, 0.8001], ["B", 0.6735, 0.2301, 0.7033], ["B", 0.5359, 0.0148, 0.8744], ["B", 0.2932, 0.572, 0.7874], ["O", 0.1282, 0.6267, 0.9841], ["O", 0.2005, 0.0292, 0.962], ["O", 0.1083, 0.5796, 0.5013], ["O", 0.9714, 0.4418, 0.534], ["B", 0.1643, 0.2619, 0.4846], ["O", 0.9999, 0.2841, 0.7198], ["O", 0.0378, 0.8748, 0.7536], ["O", 0.0191, 0.6603, 0.7432], ["O", 0.5676, 0.1627, 0.7059], ["O", 0.3884, 0.0704, 0.9302], ["O", 0.4607, 0.7543, 0.8572], ["O", 0.8901, 0.3849, 0.4262], ["B", 0.3128, 0.3762, 0.6842], ["O", 0.3937, 0.2804, 0.6851], ["O", 0.028, 0.2996, 0.5843], ["N", 0.8387, 0.0027, 0.8579], ["O", 0.3781, 0.8646, 0.4264], ["O", 0.0711, 0.5771, 0.4306], ["O", 0.3297, 0.6284, 0.8963], ["O", 0.41, 0.6888, 0.649], ["N", 0.3166, 0.4715, 0.9558], ["B", 0.0997, 0.1964, 0.8882], ["O", 0.1717, 0.5527, 0.7803], ["B", 0.4974, 0.5501, 0.7496], ["B", 0.6739, 0.2044, 0.8798], ["O", 0.5789, 0.1574, 0.5029], ["B", 0.7611, 0.8554, 0.7971], ["N", 0.5635, 0.1356, 0.8936], ["O", 0.5299, 0.5404, 0.5229], ["O", 0.716, 0.6575, 0.5248], ["B", 0.4759, 0.1614, 0.9234], ["O", 0.544, 0.705, 0.5662], ["O", 0.7764, 0.5702, 0.7611], ["B", 0.7807, 0.6467, 0.4889], ["O", 0.6172, 0.3651, 0.4951], ["O", 0.1586, 0.3497, 0.4555], ["O", 0.7596, 0.9485, 0.7023], ["O", 0.9667, 0.492, 0.7863], ["O", 0.1124, 0.3174, 0.8751], ["O", 0.998, 0.1305, 0.8864], ["N", 0.1428, 0.8321, 0.632], ["B", 0.9889, 0.7754, 0.7333], ["B", 0.9305, 0.9773, 0.5024], ["O", 0.6706, 0.546, 0.666], ["O", 0.7077, 0.5681, 0.9554], ["O", 0.9927, 0.0133, 0.5362], ["B", 0.8198, 0.8793, 0.8672], ["B", 0.6224, 0.6534, 0.943], ["B", 0.9154, 0.1961, 0.7224], ["B", 0.5963, 0.6357, 0.5364], ["B", 0.4653, 0.8025, 0.6486], ["B", 0.3439, 0.5193, 0.9146], ["O", 0.779, 0.3836, 0.7965], ["O", 0.475, 0.0093, 0.8382], ["O", 0.7694, 0.8088, 0.8354], ["O", 0.9472, 0.0625, 0.7296], ["B", 0.5157, 0.0678, 0.4829], ["O", 0.0224, 0.2684, 0.9553], ["B", 0.1784, 0.9014, 0.6689], ["N", 0.83, 0.6434, 0.6244], ["B", 0.2911, 0.0682, 0.4954], ["B", 0.0469, 0.4177, 0.8832], ["O", 0.6146, 0.6933, 0.904]]}, "structure_after_r2scan": {"lattice_angstrom": [[10.88, 0.0, 0.0], [0.0, 10.88, 0.0], [0.0, 0.0, 32.976]], "sites_fractional": [["Si", 0.9642, 0.9708, 0.4142], ["Si", 0.2598, 0.283, 0.424], ["Si", 0.9878, 0.4868, 0.4039], ["Si", 0.2749, 0.7677, 0.4112], ["Si", 0.4775, 0.9721, 0.408], ["Si", 0.7839, 0.2872, 0.4131], ["Si", 0.4744, 0.4756, 0.4101], ["Si", 0.7676, 0.7534, 0.4089], ["Si", 0.129, 0.3638, 0.371], ["Si", 0.3639, 0.1277, 0.376], ["Si", 0.1236, 0.877, 0.3745], ["Si", 0.3703, 0.62, 0.3701], ["Si", 0.6284, 0.3763, 0.3722], ["Si", 0.8731, 0.1264, 0.3741], ["Si", 0.623, 0.8659, 0.3707], ["Si", 0.8709, 0.6199, 0.3659], ["Si", 0.9998, 0.2448, 0.3301], ["Si", 0.2482, 0.0025, 0.3315], ["Si", 0.0023, 0.7519, 0.3301], ["Si", 0.2455, 0.4957, 0.3293], ["Si", 0.4973, 0.245, 0.3323], ["Si", 0.7478, 0.9999, 0.331], ["Si", 0.4981, 0.7444, 0.3292], ["Si", 0.7442, 0.4971, 0.3277], ["Si", 0.125, 0.125, 0.2887], ["Si", 0.375, 0.375, 0.2887], ["Si", 0.125, 0.625, 0.2887], ["Si", 0.375, 0.875, 0.2887], ["Si", 0.625, 0.125, 0.2887], ["Si", 0.875, 0.375, 0.2887], ["Si", 0.625, 0.625, 0.2887], ["Si", 0.875, 0.875, 0.2887], ["Si", 0.0, 0.0, 0.2474], ["Si", 0.25, 0.25, 0.2474], ["Si", 0.0, 0.5, 0.2474], ["Si", 0.25, 0.75, 0.2474], ["Si", 0.5, 0.0, 0.2474], ["Si", 0.75, 0.25, 0.2474], ["Si", 0.5, 0.5, 0.2474], ["Si", 0.75, 0.75, 0.2474], ["Si", 0.125, 0.375, 0.2062], ["Si", 0.375, 0.125, 0.2062], ["Si", 0.125, 0.875, 0.2062], ["Si", 0.375, 0.625, 0.2062], ["Si", 0.625, 0.375, 0.2062], ["Si", 0.875, 0.125, 0.2062], ["Si", 0.625, 0.875, 0.2062], ["Si", 0.875, 0.625, 0.2062], ["Si", 0.0, 0.25, 0.165], ["Si", 0.25, 0.0, 0.165], ["Si", 0.0, 0.75, 0.165], ["Si", 0.25, 0.5, 0.165], ["Si", 0.5, 0.25, 0.165], ["Si", 0.75, 0.0, 0.165], ["Si", 0.5, 0.75, 0.165], ["Si", 0.75, 0.5, 0.165], ["Si", 0.125, 0.125, 0.1237], ["Si", 0.375, 0.375, 0.1237], ["Si", 0.125, 0.625, 0.1237], ["Si", 0.375, 0.875, 0.1237], ["Si", 0.625, 0.125, 0.1237], ["Si", 0.875, 0.375, 0.1237], ["Si", 0.625, 0.625, 0.1237], ["Si", 0.875, 0.875, 0.1237], ["Si", 0.0013, 0.0002, 0.0811], ["Si", 0.2522, 0.2491, 0.081], ["Si", 0.0018, 0.5, 0.0826], ["Si", 0.2463, 0.7527, 0.0842], ["Si", 0.5016, 1.0, 0.0832], ["Si", 0.7497, 0.2532, 0.0817], ["Si", 0.4984, 0.4995, 0.0821], ["Si", 0.752, 0.7507, 0.0822], ["Si", 0.1312, 0.3808, 0.0398], ["Si", 0.3818, 0.1239, 0.0402], ["Si", 0.1281, 0.8744, 0.04], ["Si", 0.3677, 0.6269, 0.0442], ["Si", 0.6245, 0.38, 0.0392], ["Si", 0.8764, 0.1269, 0.0399], ["Si", 0.6275, 0.8767, 0.0415], ["Si", 0.8798, 0.6285, 0.0414], ["Si", 0.9756, 0.2843, 0.0031], ["Si", 0.2802, 0.9733, 0.0013], ["Si", 0.0249, 0.7291, 0.9994], ["Si", 0.2355, 0.528, 0.9981], ["Si", 0.5294, 0.2265, 0.9993], ["Si", 0.7345, 0.0182, 0.0004], ["Si", 0.4767, 0.767, 0.0058], ["Si", 0.7635, 0.4987, 0.0002], ["O", 0.9081, 0.8496, 0.5715], ["O", 0.0654, 0.7717, 0.8382], ["O", 0.0911, 0.0642, 0.5891], ["B", 0.3434, 0.6417, 0.6617], ["O", 0.2269, 0.7086, 0.4544], ["B", 0.6303, 0.2761, 0.4792], ["O", 0.4937, 0.9309, 0.6862], ["O", 0.3923, 0.3579, 0.4242], ["O", 0.3804, 0.8686, 0.987], ["B", 0.8338, 0.0507, 0.7353], ["B", 0.3957, 0.9942, 0.7005], ["O", 0.7234, 0.3741, 0.7042], ["O", 0.704, 0.2967, 0.8453], ["B", 0.054, 0.3864, 0.6291], ["O", 0.981, 0.0144, 0.4622], ["B", 0.6793, 0.4889, 0.6981], ["O", 0.8111, 0.0116, 0.7823], ["N", 0.2259, 0.1988, 0.47], ["O", 0.2055, 0.0611, 0.5293], ["O", 0.5081, 0.5434, 0.4534], ["O", 0.8289, 0.9405, 0.5117], ["O", 0.632, 0.1207, 0.9856], ["O", 0.3559, 0.527, 0.6777], ["B", 0.2793, 0.065, 0.791], ["O", 0.4279, 0.4391, 0.902], ["O", 0.7221, 0.8146, 0.7702], ["O", 0.0838, 0.5706, 0.8745], ["O", 0.9584, 0.7947, 0.9604], ["B", 0.5572, 0.5006, 0.4882], ["B", 0.0778, 0.0165, 0.7579], ["B", 0.58, 0.8132, 0.8935], ["O", 0.2328, 0.6672, 0.6418], ["O", 0.8679, 0.8583, 0.4206], ["B", 0.1319, 0.6305, 0.4614], ["N", 0.4778, 0.2799, 0.9523], ["B", 0.7229, 0.6888, 0.7775], ["B", 0.1604, 0.7565, 0.6272], ["O", 0.0544, 0.7075, 0.6044], ["O", 0.6136, 0.6333, 0.7852], ["O", 0.1641, 0.0705, 0.6581], ["O", 0.8039, 0.9537, 0.9618], ["O", 0.2163, 0.3857, 0.7109], ["B", 0.8858, 0.5283, 0.7905], ["O", 0.8933, 0.6091, 0.4912], ["O", 0.3934, 0.1168, 0.7094], ["B", 0.8046, 0.8955, 0.5494], ["B", 0.4, 0.6854, 0.8665], ["O", 0.5664, 0.8665, 0.6249], ["O", 0.2215, 0.213, 0.9187], ["N", 0.8128, 0.1819, 0.725], ["O", 0.3454, 0.1436, 0.8166], ["B", 0.4247, 0.0416, 0.8166], ["B", 0.2793, 0.113, 0.9331], ["O", 0.0772, 0.3138, 0.6612], ["B", 0.409, 0.3851, 0.9405], ["B", 0.105, 0.5922, 0.7761], ["O", 0.6945, 0.899, 0.5685], ["B", 0.056, 0.3864, 0.5516], ["B", 0.4711, 0.2175, 0.7068], ["B", 0.8354, 0.8426, 0.7008], ["O", 0.8137, 0.2186, 0.9009], ["O", 0.5508, 0.0328, 0.4472], ["N", 0.868, 0.3904, 0.9835], ["B", 0.9767, 0.6101, 0.6241], ["O", 0.7526, 0.765, 0.6821], ["O", 0.6112, 0.9359, 0.8963], ["O", 0.8863, 0.8784, 0.9], ["O", 0.3835, 0.0516, 0.4919], ["B", 0.9055, 0.1483, 0.8842], ["O", 0.9402, 0.4699, 0.916], ["B", 0.1059, 0.3331, 0.7012], ["B", 0.9266, 0.7657, 0.5992], ["O", 0.5922, 0.542, 0.7212], ["B", 0.8523, 0.1067, 0.814], ["B", 0.7762, 0.6651, 0.6584], ["O", 0.1165, 0.3198, 0.5236], ["O", 0.1684, 0.0862, 0.7742], ["O", 0.3816, 0.6426, 0.8287], ["B", 0.0952, 0.0708, 0.5472], ["B", 0.07, 0.6761, 0.8576], ["O", 0.4218, 0.5455, 0.7652], ["B", 0.1296, 0.0106, 0.6221], ["O", 0.7276, 0.6941, 0.4533], ["O", 0.0131, 0.5046, 0.6378], ["O", 0.2835, 0.9301, 0.7001], ["B", 0.9356, 0.3882, 0.9468], ["O", 0.9521, 0.7972, 0.7072], ["B", 0.8037, 0.3204, 0.8178], ["B", 0.6101, 0.8265, 0.5885], ["O", 0.5325, 0.6862, 0.9684], ["N", 0.8732, 0.2257, 0.8008], ["O", 0.7241, 0.2338, 0.4556], ["B", 0.991, 0.5641, 0.5118], ["B", 0.8822, 0.8767, 0.9414], ["O", 0.3605, 0.9646, 0.7891], ["B", 0.707, 0.2532, 0.7144], ["B", 0.5735, 0.0376, 0.8752], ["B", 0.341, 0.586, 0.7948], ["O", 0.1272, 0.6267, 0.9828], ["O", 0.2226, 0.0349, 0.9598], ["O", 0.1053, 0.6019, 0.5013], ["O", 0.979, 0.4842, 0.5442], ["B", 0.1669, 0.309, 0.4853], ["O", 0.0227, 0.3006, 0.7306], ["O", 0.0758, 0.8928, 0.759], ["O", 0.0855, 0.6802, 0.747], ["O", 0.5928, 0.1974, 0.7142], ["O", 0.4003, 0.093, 0.9214], ["O", 0.4798, 0.7806, 0.8717], ["O", 0.8893, 0.3899, 0.4264], ["B", 0.3303, 0.4144, 0.6951], ["O", 0.4261, 0.3316, 0.6969], ["O", 0.069, 0.3452, 0.591], ["N", 0.8657, 0.0557, 0.8537], ["O", 0.3801, 0.8672, 0.4245], ["O", 0.0577, 0.5929, 0.4307], ["O", 0.336, 0.6419, 0.8998], ["O", 0.4352, 0.7272, 0.6629], ["N", 0.3179, 0.476, 0.9564], ["B", 0.1016, 0.2479, 0.9087], ["O", 0.2197, 0.5652, 0.7888], ["B", 0.5427, 0.5714, 0.7581], ["B", 0.7014, 0.2302, 0.8798], ["O", 0.54, 0.2008, 0.4939], ["B", 0.7769, 0.8924, 0.7963], ["N", 0.5902, 0.1613, 0.8928], ["O", 0.541, 0.5699, 0.5229], ["O", 0.7246, 0.6894, 0.5252], ["B", 0.4926, 0.1822, 0.9208], ["O", 0.5674, 0.7189, 0.5731], ["O", 0.8349, 0.6345, 0.7742], ["B", 0.7822, 0.6633, 0.4888], ["O", 0.6265, 0.397, 0.4906], ["O", 0.1792, 0.3958, 0.4565], ["O", 0.8001, 0.9584, 0.7095], ["O", 0.0112, 0.5199, 0.7908], ["O", 0.1058, 0.3603, 0.886], ["O", 0.0252, 0.1541, 0.8933], ["N", 0.1627, 0.8833, 0.6348], ["B", 0.0349, 0.7903, 0.7388], ["B", 0.931, 0.0098, 0.4996], ["O", 0.7321, 0.5516, 0.6656], ["O", 0.7164, 0.5729, 0.9591], ["O", 0.9822, 0.0785, 0.53], ["B", 0.8526, 0.9293, 0.8644], ["B", 0.6363, 0.6616, 0.9467], ["B", 0.9366, 0.2132, 0.7383], ["B", 0.6101, 0.659, 0.5391], ["B", 0.4962, 0.8367, 0.6578], ["B", 0.3526, 0.5314, 0.9174], ["O", 0.8104, 0.4441, 0.8069], ["O", 0.5289, 0.0177, 0.8364], ["O", 0.8001, 0.8552, 0.8346], ["O", 0.9801, 0.0807, 0.7403], ["B", 0.4926, 0.0951, 0.4773], ["O", 0.0245, 0.2921, 0.9519], ["B", 0.2088, 0.9563, 0.6691], ["N", 0.865, 0.6797, 0.6248], ["B", 0.2704, 0.1037, 0.4958], ["B", 0.042, 0.4627, 0.8915], ["O", 0.6558, 0.7283, 0.9121]]}, "definitions": "The barrier for holes is the channel's valence edge less the insulator's, and that for electrons is the insulator's conduction edge less the channel's. By our own rule, the glass's valence edge passes over one filled level for every 20 anions, which in oxides usually puts it 0.2 to 0.7 eV under the highest, and with nitrogen can put it further. Its conduction edge passes over up to as many empty levels that are spread over fewer than ten atoms.", "run_times": ["r²SCAN and HSE06 on the channel's crystal in our DFT code (8 atoms): 26 s on 16 vCPUs (Intel Xeon).", "melt, quench and vibrations of the glass with PET-MAD, 6 runs (136 atoms): 3,116 to 3,662 s each on 4 vCPUs (AMD EPYC).", "r²SCAN relaxation of the glass in our DFT code, 6 runs (136 atoms): 267 to 614 s each on 16 vCPUs (AMD EPYC).", "levels of the glass in our DFT code, once with HSE06 and twice with dielectric-dependent PBE0, 6 runs (136 atoms): 263 to 459 s each on 16 vCPUs (AMD EPYC, Intel Xeon).", "melt and quench of the insulator on the channel with PET-MAD, 10 runs (249 atoms): 775 to 1,265 s each on 16 vCPUs (AMD EPYC, Intel Xeon).", "r²SCAN relaxation of the stack in our DFT code, 10 runs (249 atoms): 181 to 409 s each on 16 vCPUs (AMD EPYC, Intel Xeon)."]}